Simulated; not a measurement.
{"film": "amorphous SiO₂ of low density", "gas": "Ar", "method": "Plane-wave PAW DFT in VASP 6.6.1, at Γ, in fixed periodic cells with one neutral molecule or atom of the gas. The learned potential PET-MAD-S 1.6, with D3, proposed the sites and paths, and chose the optimiser's steps. Any structure here was then relaxed on r²SCAN+rVV10's own forces, with a cutoff of 400 eV and VASP's standard PAW datasets for most non-metals. Those settings also gave the vibrations, and leave multiple bonds such as N₂'s about 1% too long. Energies are single points at those structures, with more accurate datasets and a cutoff of 600 eV, in r²SCAN+rVV10, rev-vdW-DF2, PBE0-D3(BJ) and r²SCAN. The last lacks long-range dispersion, and any of them may prefer another site or path than the first's. Spin is assumed to be absent. Energies have no zero-point or thermal term, unless they say so.", "cells": "The film is modelled by 5 periodic cells, with no surface, which were chosen from 12 for a low energy and a wide gap. Each was built from chosen groups, with no dangling bond, by Wooten, Winer and Weaire's bond switching on our own rough springs, at a chosen 1.8 g/cm³, so its chemistry is assumed, and a deposited film has more defects. The learned potential PET-MAD-S 1.6 then relaxed each, with or without a brief anneal, and kept whichever of 60 or more local disturbances lowered it, and r²SCAN+rVV10 relaxed it to zero stress. This case tried 5 of them, with their atoms relaxed again in VASP.", "check_against_measurements": "This case has no verdict of its own. r²SCAN+rVV10's medians, with zero-point energy, were compared with measurements by marks that were set beforehand. For He, Ne, H₂, O₂, Ar and N₂ in plain, melt-quenched amorphous SiO₂ they're 0.07 eV from silica glass's heats of solution on average, and five bind too strongly. That passes the mark of 0.1 eV, but is 64% of their mean size, so it shows little more than that they're small. SiO₂ of ordinary density that was built by bond switching does the same.", "known_errors": "These are in r²SCAN+rVV10, with percentages of the values' mean size. A case's cells scatter by 0.12 eV (33%) on average, as a standard deviation, so a median of five is itself rough. In cells of 22 films, nearly all of light elements, eight k-points, relaxing at the final settings, or single points in a second code (our DFT code) each moved the value by at most 0.006 eV (under 2%) on average, as did eight copies of the cell with one molecule, in the learned potential. A harder search from another seed found a site more than 0.05 eV lower in 1 of 30 cells, by 0.38 eV (57% of that one).", "film_alone": {"atoms_in_a_cell": {"Si": 36, "O": 72}, "density_g_per_cm3": 1.95, "median_gap_at_Γ_eV": {"r²SCAN+rVV10": 6.31, "rev-vdW-DF2": 5.48, "PBE0-D3(BJ)": 8.24, "r²SCAN": 6.42}}, "definitions": "A cell's energy of solution is that of moving one molecule or atom from the vacuum to the lowest site found in that cell, and is negative where it binds. The gas has to stay whole, with no new covalent bond, though it may bind to a metal's ion, and H₂O, NH₃, HF and H₂ to any cation. The potential relaxed it from dozens of starts in each cell, and r²SCAN+rVV10 from the lowest few of those. A real film also has rare sites that cells so small lack, which could hold the first of a gas more tightly. The gas's vibrations are harmonic, with the film held. One whose force constant is negative or under 0.05 eV/Å² is listed as soft, and is raised to that wherever it's used. The film's strain energy is that of its atoms as they stand, with the gas taken away, minus the relaxed film's. Two of the film's atoms count as bonded up to 0.33 Å beyond their covalent radii's sum, but not a metal to a metal, Si or Ge, nor two cations that only share an edge. A bond is listed as broken or made only if their distance also changes by more than 0.5 Å.", "cells_with_a_value": 5, "median_energy_of_solution_eV": {"r²SCAN+rVV10": -0.23, "rev-vdW-DF2": -0.21, "PBE0-D3(BJ)": -0.22, "r²SCAN": -0.08}, "methods_with_dispersion_agree": {"on_the_sign": true, "spread_eV": 0.02, "as_a_percent_of_r²SCAN+rVV10's": 9}, "r²SCAN+rVV10's_median_with_the_gas's_zero-point_energy_eV": -0.22, "by_cell": {"cell 1": {"energy_above_the_free_gas_eV": {"r²SCAN+rVV10": -0.26, "rev-vdW-DF2": -0.24, "PBE0-D3(BJ)": -0.25, "r²SCAN": -0.1}, "r²SCAN+rVV10": {"zero-point_energy_above_the_free_gas's_eV": 0.0, "gas's_wavenumbers_per_cm": ["soft", 20, 40], "nearest_contacts_Å": "Ar···O 3.46, Ar···O 3.47, Ar···O 3.72, Ar···O 3.79, Ar···O 3.79, Ar···O 3.81", "gas's_Bader_charge": 0.0, "from_its_centre_to_the_untouched_film's_nearest_atom_Å": 3.45, "film's_largest_move_Å": "O 0.03", "film's_strain_energy_eV": 0.0, "film's_bonds_changed": "none", "film's_atoms_within_4_Å_of_that_centre": "O -0.99 -0.27 3.30; O 3.06 -1.51 -0.63; O 0.40 2.73 2.50; O -3.26 -0.28 1.91; O 0.21 -2.52 2.82; O 2.81 0.33 -2.55; O 3.36 1.76 0.41; O 1.60 -1.99 -2.85; Si 2.88 -1.26 -2.23; O -0.51 3.83 0.32; O 0.22 -3.70 -1.41; O -2.29 2.62 1.90"}}, "cell 2": {"energy_above_the_free_gas_eV": {"r²SCAN+rVV10": -0.23, "rev-vdW-DF2": -0.22, "PBE0-D3(BJ)": -0.22, "r²SCAN": -0.08}, "r²SCAN+rVV10": {"zero-point_energy_above_the_free_gas's_eV": 0.01, "gas's_wavenumbers_per_cm": [30, 30, 40], "nearest_contacts_Å": "Ar···O 3.52, Ar···O 3.53, Ar···O 3.53, Ar···O 3.53, Ar···O 3.60, Ar···O 3.61", "gas's_Bader_charge": 0.0, "from_its_centre_to_the_untouched_film's_nearest_atom_Å": 3.52, "film's_largest_move_Å": "O 0.01", "film's_strain_energy_eV": 0.0, "film's_bonds_changed": "none", "film's_atoms_within_4_Å_of_that_centre": "O 1.47 -1.94 -2.55; O 0.55 -2.77 2.12; O 0.09 3.08 1.72; O 3.25 1.28 -0.52; O -2.08 -2.57 1.43; O 1.95 -3.03 -0.22; O 1.57 1.32 3.03; O -3.62 -1.26 -0.24; Si 1.98 -3.12 1.41"}}, "cell 3": {"energy_above_the_free_gas_eV": {"r²SCAN+rVV10": -0.22, "rev-vdW-DF2": -0.21, "PBE0-D3(BJ)": -0.22, "r²SCAN": -0.08}, "r²SCAN+rVV10": {"zero-point_energy_above_the_free_gas's_eV": 0.01, "gas's_wavenumbers_per_cm": ["soft", 20, 50], "nearest_contacts_Å": "Ar···O 3.40, Ar···O 3.49, Ar···O 3.55, Ar···O 3.62, Ar···O 3.71, Ar···O 3.80", "gas's_Bader_charge": 0.0, "from_its_centre_to_the_untouched_film's_nearest_atom_Å": 3.39, "film's_largest_move_Å": "O 0.01", "film's_strain_energy_eV": 0.0, "film's_bonds_changed": "none", "film's_atoms_within_4_Å_of_that_centre": "O -0.35 3.38 0.00; O 0.08 -2.82 -2.05; O -2.44 -2.17 -1.40; O 2.61 0.37 -2.48; O 2.62 -2.10 -1.58; O 2.21 3.09 0.08; O -1.68 2.67 2.20; O -3.64 -1.07 0.71; Si 3.51 -0.77 -1.73"}}, "cell 4": {"energy_above_the_free_gas_eV": {"r²SCAN+rVV10": -0.21, "rev-vdW-DF2": -0.19, "PBE0-D3(BJ)": -0.21, "r²SCAN": -0.07}, "r²SCAN+rVV10": {"zero-point_energy_above_the_free_gas's_eV": 0.01, "gas's_wavenumbers_per_cm": ["soft", 30, 50], "nearest_contacts_Å": "Ar···O 3.38, Ar···O 3.47, Ar···O 3.47, Ar···O 3.51, Ar···O 3.56, Ar···O 3.69", "gas's_Bader_charge": 0.0, "from_its_centre_to_the_untouched_film's_nearest_atom_Å": 3.37, "film's_largest_move_Å": "O 0.02", "film's_strain_energy_eV": 0.0, "film's_bonds_changed": "none", "film's_atoms_within_4_Å_of_that_centre": "O 2.45 2.33 0.19; O -1.29 -3.14 0.71; O -1.95 -1.44 2.49; O 1.87 -2.54 -1.52; O 3.11 -1.42 0.98; O 2.34 -0.36 -2.83; O 0.30 1.23 -3.52; O 0.34 3.86 0.62"}}, "cell 5": {"energy_above_the_free_gas_eV": {"r²SCAN+rVV10": -0.23, "rev-vdW-DF2": -0.21, "PBE0-D3(BJ)": -0.22, "r²SCAN": -0.07}, "r²SCAN+rVV10": {"zero-point_energy_above_the_free_gas's_eV": 0.01, "gas's_wavenumbers_per_cm": ["soft", "soft", 60], "nearest_contacts_Å": "Ar···O 3.36, Ar···O 3.39, Ar···O 3.47, Ar···O 3.49, Ar···O 3.64, Ar···Si 3.80", "gas's_Bader_charge": 0.0, "from_its_centre_to_the_untouched_film's_nearest_atom_Å": 3.35, "film's_largest_move_Å": "O 0.02", "film's_strain_energy_eV": 0.0, "film's_bonds_changed": "none", "film's_atoms_within_4_Å_of_that_centre": "O -1.39 1.97 -2.34; O -0.31 -2.32 2.46; O 0.16 0.08 3.46; O -1.49 -0.53 -3.10; O 1.92 -1.04 -2.91; Si 0.67 -1.47 3.44; Si -1.04 0.95 -3.54; O -0.15 3.93 0.37"}}}, "run_times": ["r²SCAN+rVV10 relaxation and vibrations of the free gas, in VASP (1 atoms): 98 s on 16 vCPUs (Intel Xeon).", "single points in r²SCAN+rVV10, then rev-vdW-DF2, then r²SCAN, then PBE0-D3(BJ), in VASP, 16 runs (1 to 109 atoms): 177 to 2,190 s each on 16 vCPUs (AMD EPYC, Intel Xeon).", "r²SCAN+rVV10 relaxation of the film alone, in VASP, 6 runs (108 atoms): 182 to 556 s each on 16 vCPUs (AMD EPYC, Intel Xeon).", "the search for sites and paths with the learned potential PET-MAD-S 1.6, 5 runs (109 atoms): 594 to 1,505 s each on 16 vCPUs (AMD EPYC, Intel Xeon).", "r²SCAN+rVV10 relaxation of the gas at a site, in VASP, 20 runs (109 atoms): 177 to 1,102 s each on 16 vCPUs (AMD EPYC, Intel Xeon).", "r²SCAN+rVV10 search for the saddle at a top, in VASP, 7 runs (109 atoms): 423 to 972 s each on 16 vCPUs (AMD EPYC, Intel Xeon).", "r²SCAN+rVV10 relaxations from both sides of the highest top, in VASP, 5 runs (109 atoms): 768 to 2,051 s each on 16 vCPUs (AMD EPYC, Intel Xeon).", "single points in r²SCAN+rVV10, in VASP, 10 runs (108 atoms): 231 to 449 s each on 16 vCPUs (AMD EPYC, Intel Xeon).", "r²SCAN+rVV10 vibrations of the gas in the held film, in VASP, 10 runs (109 atoms): 327 to 717 s each on 16 vCPUs (AMD EPYC, Intel Xeon)."]}